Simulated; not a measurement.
{"formula": "La2Au3In5", "space_group": "Cmc2_1", "property": "plasma frequency and Fermi velocity", "method": {"name": "r²SCAN", "program": "The DFT code and BoltzTraP2 26.3.1", "known_error": "In our tests on 28 metals, its plasma frequencies missed the measured ones by 13% in the median and were mostly too high, most of all in the magnets Fe and FeSn, at 1.7 and 2.6 times the measured."}, "notes": ["BoltzTraP2 interpolated the bands from 1437 irreducible k-points. The sums over the Fermi surface are at 300 K, without spin–orbit coupling. The plasma frequency is Drude's, unscreened. All electrons are taken to have one mean free path λ, which isn't calculated. Correlations that make electrons heavier are left out."], "values": {"plasma_frequency_eV": 3.11, "rms_fermi_velocity_1e5_m_per_s": 4.6, "resistivity_times_mean_free_path_1e-16_ohm_m2": 25.0, "lowest_plasma_frequency_eV": 2.19, "highest_plasma_frequency_eV": 3.84, "resistivity_times_mean_free_path_along_best_axis_1e-16_ohm_m2": 17.0, "resistivity_times_mean_free_path_along_worst_axis_1e-16_ohm_m2": 52.1}, "structure": {"cell": {"a": 4.711, "b": 27.081, "c": 7.528}, "sites": [["La", "4a", 0, 0.0191, 0], ["La", "4a", 0, 0.3263, 0.0329], ["Au", "4a", 0, 0.1075, 0.7368], ["Au", "4a", 0, 0.2752, 0.5368], ["Au", "4a", 0, 0.4515, 0.7878], ["In", "4a", 0, 0.1013, 0.3494], ["In", "4a", 0, 0.2066, 0.8315], ["In", "4a", 0, 0.2083, 0.2408], ["In", "4a", 0, 0.3787, 0.507], ["In", "4a", 0, 0.448, 0.1746]], "relaxed_in": "r²SCAN", "starting_structure": "a calculated one from the Alexandria database"}, "ground_state": {"method": "r²SCAN", "program": "dft", "energy_above_hull_meV_per_atom": 0, "magnetic_order": "none"}, "notes_on_the_results": {"notes": ["The plasma frequency is 3.84 eV along a, 3.08 along c and 2.19 along b, with a root mean square of 3.11. On their own k-mesh, these sums have 0.42 states per eV and atom at the Fermi level.", "The resistivity times λ is 17.0 × 10⁻¹⁶ Ω m² along a, 23.7 along c and 52.1 along b, with a harmonic mean of 25.0."]}, "run_times": {"this_property": ["r²SCAN single point with band energies, 10 runs (20 atoms, 120 k-points): from 31 s (bands at 40 k-points) to 4.8 min (bands at 600 k-points) on 16 vCPUs, summing to 24 min.", "BoltzTraP2, band interpolation and Boltzmann transport, 5 runs (20 atoms): from 2 s (7 bands, 40 irreducible k-points) to 11 s (8 bands, 1,437 irreducible k-points) on 4 vCPUs (Intel Xeon), summing to 22 s.", "Together these used 6.4 vCPU-hours."]}}